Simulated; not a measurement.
{"material": "Zr₃Au on diamond(001)", "family": "contacts to diamond", "design": {"semiconductor": "diamond", "face": "(001)", "contact": "Zr3Au", "termination": null}, "name": "Zr₃Au on diamond(001)", "semiconductor": "diamond", "semiconductor_face": "(001)", "contact": "Zr3Au", "contact_structure": "relaxed from COD 1510331", "contact_space_group": "Pm-3n", "spin": "none, so any magnetic order is left out", "terminating_element": null, "segregated_element": null, "method": "Periodic cells of alternating semiconductor and contact, each with two interfaces and its own orientation of the contact, which takes the strain. The learned potential PET-MAD chose each cell's endings and arrangement. Our DFT code then relaxed all but the semiconductor's middle in r²SCAN (PAW, 480 eV). A barrier joins r²SCAN's Fermi level to the bulk's HSE06 band edges through the electrostatic potential in that middle, with spin–orbit coupling in the valence edge. It and the interface energy are means of the cell's two interfaces. The interface energy is against the bulk semiconductor and the strained contact, whose strain energy is the learned potential's, at the chemical potentials given, which are in the middle of any range that is left free, and against the pure element for any added atoms. That with no reservoir has each cell at the potentials that favour it least, of those that the two crystals allow. A relaxation has settled once its forces are under 0.12 eV/Å and the next step promises under 0.03 eV, or once they are under 0.35 eV/Å and two steps have gained under 0.03 eV.", "check_against_measurements": {"summary": "This method failed its comparison with measurements on such contacts. Against published hole barriers of 38 contacts on bare or terminated diamond, it was 0.62 eV off (root mean square), and 0.31 eV too high on average. The difference between two contacts or terminations was 0.66 eV off, which ties with the 0.67 eV of predicting none. Compounds and interface energies are unchecked. That comparison came before terminated faces were made to keep their order, and a rerun of most of those cases was no better. The calculated gap is 5.30 eV, against a measured 5.47 (as quoted by Baumann and Nemanich, Journal of Applied Physics 83, 2072, 1998). So these values are this method's, and aren't known to be a real contact's.", "properties": {}}, "notes": ["with one cell, the barrier is that of the arrangement found, and another search could give a different one", "every interface is clean and at 0 K; the search lets the outer 3 to 4 Å of each crystal mix, which for a reactive metal can take up most or all of the contact, as that may be only 11 Å thick", "the search is short and can miss the lowest arrangement, and the barriers have no image lowering or band bending", "the k-mesh is shifted to leave out the zone's centre, so states at a band's very edge aren't sampled; a negative barrier means that the Fermi level lies in the band, and its size is rough", "VASP supplied the band edges' small steps from the k-mesh to the true extrema, and the spin–orbit shift"], "electron_barrier_eV": 4.08, "hole_barrier_eV": 1.22, "hse06_band_gap_eV": 5.3, "interface_energy_J_per_m2": 3.43, "interface_energy_with_no_reservoir_J_per_m2": 3.5, "values_are": "means over the cells", "cells_without_a_result": 0, "barrier_standard_error_eV": 0.14, "barrier_standard_error_is": "from the 0.14 eV by which such a contact's cells usually scatter", "chemical_potentials_against_the_elements_eV": {"C": 0.0, "Zr": -0.26, "Au": -0.77}, "cells": [{"contact_face": "(100)", "contact_strains_percent": [2.2, 2.2], "area_angstrom2": 31.7, "formula": "C90Au7Zr20", "electron_barrier_eV": 4.08, "hole_barrier_eV": 1.22, "interface_energy_J_per_m2": 3.43, "k_mesh": [6, 6, 1], "largest_force_eV_per_angstrom": 0.347, "relaxation_settled": true, "thickest_mixed_layer_angstrom": 0.0, "contact_atoms": 27, "contact_atoms_over_3.6_angstrom_from_the_semiconductors": 19, "structure_from_the_learned_potential": {"lattice_angstrom": [[2.518, 5.035, 0.0], [-5.035, 2.518, 0.0], [2.499, -1.249, 34.285]], "species": ["Au", "Zr", "Zr", "Zr", "Au", "Zr", "Zr", "C", "C", "C", "C", "C", "C", "C", "C", "C", "C", "C", "C", "C", "C", "C", "C", "C", "C", "C", "C", "C", "C", "C", "C", "C", "C", "C", "C", "C", "C", "C", "C", "C", "C", "C", "C", "C", "C", "C", "C", "C", "C", "C", "C", "C", "C", "C", "C", "C", "C", "C", "C", "C", "C", "C", "C", "C", "C", "C", "C", "C", "C", "C", "C", "C", "C", "C", "C", "C", "C", "C", "C", "C", "C", "C", "C", "C", "C", "C", "C", "C", "C", "C", "C", "C", "C", "C", "C", "C", "C", "Zr", "Zr", "Au", "Zr", "Zr", "Zr", "Au", "Zr", "Au", "Zr", "Zr", "Zr", "Au", "Zr", "Zr", "Zr", "Au", "Zr", "Zr", "Zr"], "cartesian_positions_angstrom": [[-2.514, 3.774, -11.318], [0.659, 3.758, -11.312], [-0.647, 1.274, -11.313], [-1.255, 6.289, -9.261], [1.266, 5.031, -8.832], [-1.203, 3.267, -8.726], [-3.821, 4.274, -8.72], [-2.942, 2.506, -7.085], [-2.092, 5.028, -7.096], [0.001, 2.513, -7.085], [-0.452, 5.016, -7.051], [-4.59, 2.525, -7.049], [-2.42, 6.291, -6.255], [-0.089, 6.276, -6.257], [0.064, 1.283, -6.254], [-0.063, 3.744, -6.262], [-2.522, 3.776, -6.241], [1.27, 3.792, -5.409], [-1.276, 1.23, -5.4], [-1.271, 3.72, -5.32], [-3.761, 3.837, -5.315], [-1.252, 6.299, -5.264], [1.261, 5.026, -4.487], [1.263, 2.542, -4.457], [-1.264, 2.491, -4.46], [-1.266, 5.023, -4.436], [-3.77, 2.536, -4.433], [0.0, 5.036, -3.561], [-2.518, 2.518, -3.561], [-2.518, 5.036, -3.561], [0.0, 0.0, -3.561], [0.0, 2.518, -3.561], [0.0, 6.294, -2.67], [-2.518, 3.777, -2.67], [-2.518, 6.294, -2.67], [0.0, 1.259, -2.67], [0.0, 3.777, -2.67], [1.259, 3.777, -1.78], [-1.259, 1.259, -1.78], [-1.259, 3.777, -1.78], [-1.259, 6.294, -1.78], [-3.777, 3.777, -1.78], [1.259, 5.036, -0.89], [-1.259, 2.518, -0.89], [-1.259, 5.036, -0.89], [-3.777, 2.518, -0.89], [1.259, 2.518, -0.89], [-2.518, 5.036, 0.0], [0.0, 0.0, 0.0], [0.0, 2.518, 0.0], [0.0, 5.036, 0.0], [-2.518, 2.518, 0.0], [-2.518, 6.294, 0.89], [0.0, 1.259, 0.89], [0.0, 3.777, 0.89], [-2.518, 1.259, 0.89], [-2.518, 3.777, 0.89], [-1.259, 3.777, 1.78], [-1.259, 6.294, 1.78], [-3.777, 3.777, 1.78], [1.259, 3.777, 1.78], [-1.259, 1.259, 1.78], [-1.259, 5.036, 2.67], [-3.777, 2.518, 2.67], [1.259, 2.518, 2.67], [1.259, 5.036, 2.67], [-1.259, 2.518, 2.67], [0.0, 2.518, 3.561], [0.0, 5.036, 3.561], [-2.518, 2.518, 3.561], [-2.518, 5.036, 3.561], [0.0, 0.0, 3.561], [0.0, 3.784, 4.44], [0.002, 1.254, 4.442], [-2.522, 1.268, 4.455], [-2.515, 6.284, 4.454], [-2.515, 3.776, 4.456], [1.253, 3.767, 5.316], [-1.253, 1.272, 5.318], [-3.781, 3.756, 5.345], [-1.249, 3.805, 5.347], [-1.26, 6.293, 5.385], [1.252, 5.037, 6.151], [-3.797, 4.984, 6.198], [-1.238, 2.575, 6.198], [-1.247, 5.057, 6.3], [-3.796, 2.502, 6.295], [-0.001, 2.515, 7.131], [-2.588, 5.013, 7.152], [2.416, 5.025, 7.144], [0.089, 5.048, 7.146], [-2.451, 2.542, 7.144], [-2.075, 1.271, 7.948], [-2.982, 6.285, 7.947], [-2.529, 3.773, 7.974], [0.416, 3.783, 7.98], [-0.437, 1.254, 7.979], [-1.313, 3.027, 9.612], [-3.729, 4.537, 9.613], [-1.268, 6.302, 9.731], [1.248, 5.041, 10.148], [-3.169, 2.54, 12.204], [-1.866, 5.025, 12.207], [-0.005, 2.52, 12.21], [1.256, 5.033, 13.373], [-1.265, 6.299, 14.88], [-3.785, 4.407, 14.897], [-1.259, 3.142, 14.899], [1.248, 5.036, 16.195], [-0.006, 2.521, 17.588], [-3.156, 2.521, 17.59], [-1.896, 5.046, 17.591], [1.248, 5.036, 18.986], [-1.269, 6.299, 20.299], [-3.79, 4.409, 20.281], [-1.265, 3.146, 20.28], [1.248, 5.038, 21.805]]}, "structure_relaxed_in_r2scan": {"lattice_angstrom": [[2.518, 5.035, 0.0], [-5.035, 2.518, 0.0], [2.514, -1.253, 34.235]], "species": ["Au", "Zr", "Zr", "Zr", "Au", "Zr", "Zr", "C", "C", "C", "C", "C", "C", "C", "C", "C", "C", "C", "C", "C", "C", "C", "C", "C", "C", "C", "C", "C", "C", "C", "C", "C", "C", "C", "C", "C", "C", "C", "C", "C", "C", "C", "C", "C", "C", "C", "C", "C", "C", "C", "C", "C", "C", "C", "C", "C", "C", "C", "C", "C", "C", "C", "C", "C", "C", "C", "C", "C", "C", "C", "C", "C", "C", "C", "C", "C", "C", "C", "C", "C", "C", "C", "C", "C", "C", "C", "C", "C", "C", "C", "C", "C", "C", "C", "C", "C", "C", "Zr", "Zr", "Au", "Zr", "Zr", "Zr", "Au", "Zr", "Au", "Zr", "Zr", "Zr", "Au", "Zr", "Zr", "Zr", "Au", "Zr", "Zr", "Zr"], "cartesian_positions_angstrom": [[-2.515, 3.77, -11.26], [0.7, 3.772, -11.308], [-0.693, 1.249, -11.307], [-1.259, 6.287, -9.373], [1.259, 5.029, -8.801], [-1.188, 3.282, -8.702], [-3.843, 4.255, -8.698], [-2.924, 2.515, -7.101], [-2.105, 5.024, -7.099], [0.003, 2.514, -7.069], [-0.427, 5.019, -7.081], [-4.603, 2.526, -7.08], [-2.422, 6.297, -6.266], [-0.086, 6.281, -6.263], [0.062, 1.266, -6.247], [-0.052, 3.763, -6.249], [-2.517, 3.769, -6.226], [1.279, 3.796, -5.408], [-1.269, 1.24, -5.403], [-1.267, 3.731, -5.316], [-3.762, 3.826, -5.309], [-1.256, 6.292, -5.274], [1.258, 5.034, -4.49], [1.264, 2.542, -4.458], [-1.264, 2.501, -4.459], [-1.266, 5.02, -4.429], [-3.769, 2.53, -4.43], [0.0, 5.036, -3.561], [-2.518, 2.518, -3.561], [-2.518, 5.036, -3.561], [0.0, 0.0, -3.561], [0.0, 2.518, -3.561], [0.0, 6.294, -2.67], [-2.518, 3.777, -2.67], [-2.518, 6.294, -2.67], [0.0, 1.259, -2.67], [0.0, 3.777, -2.67], [1.259, 3.777, -1.78], [-1.259, 1.259, -1.78], [-1.259, 3.777, -1.78], [-1.259, 6.294, -1.78], [-3.777, 3.777, -1.78], [1.259, 5.036, -0.89], [-1.259, 2.518, -0.89], [-1.259, 5.036, -0.89], [-3.777, 2.518, -0.89], [1.259, 2.518, -0.89], [-2.518, 5.036, 0.0], [0.0, 0.0, 0.0], [0.0, 2.518, 0.0], [0.0, 5.036, 0.0], [-2.518, 2.518, 0.0], [-2.518, 6.294, 0.89], [0.0, 1.259, 0.89], [0.0, 3.777, 0.89], [-2.518, 1.259, 0.89], [-2.518, 3.777, 0.89], [-1.259, 3.777, 1.78], [-1.259, 6.294, 1.78], [-3.777, 3.777, 1.78], [1.259, 3.777, 1.78], [-1.259, 1.259, 1.78], [-1.259, 5.036, 2.67], [-3.777, 2.518, 2.67], [1.259, 2.518, 2.67], [1.259, 5.036, 2.67], [-1.259, 2.518, 2.67], [0.0, 2.518, 3.561], [0.0, 5.036, 3.561], [-2.518, 2.518, 3.561], [-2.518, 5.036, 3.561], [0.0, 0.0, 3.561], [-0.005, 3.784, 4.442], [0.002, 1.252, 4.441], [-2.52, 1.267, 4.455], [-2.514, 6.286, 4.454], [-2.529, 3.777, 4.458], [1.252, 3.764, 5.314], [-1.25, 1.279, 5.317], [-3.79, 3.748, 5.356], [-1.259, 3.804, 5.343], [-1.258, 6.289, 5.381], [1.253, 5.038, 6.156], [-3.793, 4.989, 6.198], [-1.245, 2.573, 6.199], [-1.242, 5.054, 6.3], [-3.796, 2.488, 6.3], [-0.001, 2.517, 7.115], [-2.578, 5.026, 7.134], [2.418, 5.03, 7.15], [0.093, 5.046, 7.155], [-2.46, 2.531, 7.134], [-2.09, 1.275, 7.97], [-2.949, 6.283, 7.968], [-2.526, 3.777, 7.956], [0.411, 3.774, 7.988], [-0.412, 1.264, 7.989], [-1.321, 3.002, 9.585], [-3.701, 4.548, 9.59], [-1.259, 6.293, 9.691], [1.256, 5.034, 10.26], [-3.21, 2.514, 12.196], [-1.817, 5.035, 12.198], [0.001, 2.515, 12.148], [1.261, 5.032, 13.38], [-1.259, 6.292, 14.862], [-3.801, 4.412, 14.871], [-1.236, 3.137, 14.873], [1.258, 5.034, 16.178], [-0.001, 2.516, 17.562], [-3.151, 2.506, 17.562], [-1.886, 5.045, 17.562], [1.258, 5.034, 18.945], [-1.26, 6.293, 20.262], [-3.802, 4.413, 20.252], [-1.237, 3.138, 20.252], [1.258, 5.034, 21.742]]}}], "notes_on_the_results": {"notes": ["the search could add or remove atoms at the chemical potentials given, as if from a reservoir, and the interface energy includes what that gained; had the two crystals been their only source, with pure elements left over, the same cells would give 3.50 J/m², or less if those elements reacted in turn"]}, "run_times": ["structure search with the learned potential PET-MAD (117 atoms): 1,005 s on 16 vCPUs (AMD EPYC).", "r²SCAN relaxation in our DFT code (117 atoms): 357 s on 16 vCPUs (AMD EPYC).", "r²SCAN single point in our DFT code (117 atoms): 364 s on 16 vCPUs (Intel Xeon)."]}